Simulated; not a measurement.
{"formula": "LiMg2OsH7", "space_group": "P6_3/mmc", "property": "band gap", "method": {"name": "HSE06, without phonons or spin–orbit coupling, but for the values that name the coupling", "program": "dft", "known_error": "In our tests on 13 compounds of Ru, Rh or Os without moments, to which it gave under 2.3 eV, HSE06's gap was always wider than the measured one, by 0.35 eV on average."}, "notes": ["If this gap lies between the filled and the empty d levels of Os, excitations within that shell can absorb light far below it.", "The change that spin–orbit coupling makes to the gap is from HSE06 made self-consistent with it."], "structure": {"cell": {"a": 4.696, "c": 10.666}, "sites": [["Li", "2b", 0, 0, 0.25], ["Mg", "4f", "1/3", "2/3", 0.0761], ["Os", "2a", 0, 0, 0], ["H", "2c", "1/3", "2/3", 0.25], ["H", "12k", 0.1656, 0.3312, 0.5963]], "relaxed_in": "r²SCAN", "starting_structure": "a calculated one from the Materials Project"}, "values": {"band_gap_eV": 4.58, "gap_type": "direct", "valence_top_at": "M", "conduction_bottom_at": "M", "least_direct_gap_eV": 4.58, "band_gap_with_spin_orbit_eV": 4.44, "least_direct_gap_with_spin_orbit_eV": 4.44}, "ground_state": {"method": "r²SCAN", "program": "dft", "energy_above_hull_meV_per_atom": 0, "band_gap_eV": 3.73, "band_gap_with_spin_orbit_eV": 3.61, "magnetic_order": "none"}, "run_times": {"this_property": ["HSE06 single point with band energies (22 atoms, 32 k-points, bands at 2 k-points): 14 s on 16 vCPUs (AMD EPYC).", "HSE06 single point (22 atoms, 32 k-points): 8 s on 16 vCPUs (AMD EPYC).", "HSE06+SOC single point (22 atoms, 32 k-points): 43 s on 16 vCPUs (AMD EPYC).", "Together these used 17 vCPU-minutes."]}}